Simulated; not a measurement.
{"formula": "Y4ZnC2S", "space_group": "P-6m2", "property": "plasma frequency and Fermi velocity", "method": {"name": "r²SCAN", "program": "The DFT code and BoltzTraP2 26.3.1", "known_error": "In our tests on 28 metals, its plasma frequencies missed the measured ones by 13% in the median and were mostly too high, most of all in the magnets Fe and FeSn, at 1.7 and 2.6 times the measured."}, "notes": ["BoltzTraP2 interpolated the bands from 195 irreducible k-points. The sums over the Fermi surface are at 300 K, without spin–orbit coupling. The plasma frequency is Drude's, unscreened. All electrons are taken to have one mean free path λ, which isn't calculated. Correlations that make electrons heavier are left out.", "These are the figures of the magnetic order that is given, and can change much with that order.", "The remaining notes are on the crystal's structure and ground state.", "r²SCAN can give a metal moments that are too large, or that the real one lacks, and can choose the wrong order."], "caution": "Some of these results are doubtful; see the notes after them.", "values": {"plasma_frequency_eV": 2.06, "rms_fermi_velocity_1e5_m_per_s": 5.01, "resistivity_times_mean_free_path_1e-16_ohm_m2": 62.8, "lowest_plasma_frequency_eV": 0.1, "highest_plasma_frequency_eV": 2.52, "resistivity_times_mean_free_path_along_best_axis_1e-16_ohm_m2": 42.0, "resistivity_times_mean_free_path_along_worst_axis_1e-16_ohm_m2": null}, "structure": {"cell": {"a": 3.674, "c": 13.855}, "sites": [["Y", "2g", 0, 0, 0.3637], ["Y", "2h", "1/3", "2/3", 0.1699], ["Zn", "1a", 0, 0, 0], ["C", "2i", "2/3", "1/3", 0.2662], ["S", "1d", "1/3", "2/3", 0.5]], "relaxed_in": "r²SCAN", "starting_structure": "a calculated one from the Open Quantum Materials Database"}, "ground_state": {"method": "r²SCAN", "program": "dft", "energy_above_hull_meV_per_atom": 79, "magnetic_order": "antiferromagnetic", "kind_of_order_is_decided_in_this_method": false}, "notes_on_the_results": {"notes": ["The plasma frequency is 2.52 eV in the ab plane and 0.10 along c, with a root mean square of 2.06. On their own k-mesh, these sums have 0.13 states per eV and atom at the Fermi level.", "The resistivity times λ is 42.0 × 10⁻¹⁶ Ω m² in the ab plane and 7900 along c, with a harmonic mean of 62.8. A product of over 999 isn't given as a value, since it is only rough, and the k-mesh's noise can make it far too low.", "A plasma frequency under 0.2 eV may be mostly the k-mesh's noise.", "The remaining notes are on the crystal's structure and ground state.", "The magnetic order is undecided, since the lowest states are too close to rank with confidence."]}, "run_times": {"this_property": ["r²SCAN single point with band energies, 5 runs (16 atoms, 392 k-points, spin-polarised): from 37 s (bands at 74 k-points) to 3.2 min (bands at 195 k-points) on 16 vCPUs, summing to 7.2 min.", "BoltzTraP2, band interpolation and Boltzmann transport, 3 runs (16 atoms, 14 bands): from 4 s (42 irreducible k-points) to 5 s (195 irreducible k-points) on 4 vCPUs (Intel Xeon), summing to 13 s.", "Together these used 1.9 vCPU-hours."]}}